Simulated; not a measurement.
{"formula": "SrMoF6", "space_group": "P-1", "property": "magnetic ground state among collinear orders", "method": {"name": "r²SCAN+U (U = 2.7 eV on Mo)", "program": "dft", "known_error": "On oxides and halides with a U in our tests, it told rightly whether a magnet has a net moment or is an antiferromagnet in 158 of 184, missed measured ordered moments by 0.3 μB on average, and gave an order to 10 of 11 that really have none. Its competing phases and elements may have used any of our builds. Put on one zero, their energies agreed within 0.13 meV per atom in nine of ten, but about one magnetic run in fifty ended in another state."}, "notes": ["The moments are spins alone, and a site's is that within a sphere whose radius is about 0.4 of its atom's shortest bond. That holds only a third to three quarters of a 4d or 5d ion's spin.", "A label such as F3 counts that element's sites, in the structure's order.", "The gap in r²SCAN+U may be too narrow, but a U on Mo or W can also open a gap in a crystal that is really a metal.", "With a U, an order of the d orbitals can distort a crystal far more than it really does."], "caution": "Some of these results are doubtful; see the notes after them.", "structure": {"cell": {"a": 4.583, "b": 4.828, "c": 4.863, "alpha": 96.38, "beta": 97, "gamma": 97.85}, "sites": [["Sr", "1a", 0, 0, 0], ["Mo", "1h", 0.5, 0.5, 0.5], ["F", "2i", 0.1519, 0.5666, 0.2608], ["F", "2i", 0.2615, 0.1578, 0.5692], ["F", "2i", 0.4443, 0.7484, 0.8455]], "relaxed_in": "r²SCAN+U (U = 2.7 eV on Mo)", "starting_structure": "a guess, made by putting other elements into another crystal's structure, and relaxing or resizing it with learned potentials"}, "values": {"magnetic_order": "antiferromagnetic", "kind_of_order_is_decided_in_this_method": true, "net_moment_μB_per_formula_unit": 0.0, "site_moments_μB": {"Mo": [1.09, -1.09], "F3": [0.04, -0.04]}, "list_of_orders": [{"order": "the ground state's order (spins opposed in all of the Mo–Mo pairs at 4.58 Å, all at 4.83 Å and all at 4.86 Å)", "energy_meV_per_magnetic_atom": -0.5}, {"order": "spins opposed in all of the Mo–Mo pairs at 4.58 Å, none at 4.83 Å and all at 4.86 Å", "energy_meV_per_magnetic_atom": -0.4}, {"order": "spins opposed in all of the Mo–Mo pairs at 4.58 Å, all at 4.83 Å and none at 4.86 Å", "energy_meV_per_magnetic_atom": -0.4}, {"order": "spins opposed in all of the Mo–Mo pairs at 4.58 Å, none at 4.83 Å and none at 4.86 Å", "energy_meV_per_magnetic_atom": -0.3}, {"order": "parallel spins", "energy_meV_per_magnetic_atom": 0}]}, "ground_state": {"method": "r²SCAN+U", "program": "dft", "energy_above_hull_meV_per_atom": 0}, "notes_on_the_results": {"notes": ["By their coarse meshes of k-points, the list's energies can be several meV off.", "The lowest orders that were compared lie within 1 meV per magnetic atom of each other, so in this method the crystal would order only below about 10 K, if at all, unless other pairs of spins couple more strongly.", "The crystal's relaxation began in space group R-3m with 8 atoms in the primitive cell, and didn't keep that symmetry.", "Spins are opposed in all of the Mo–Mo pairs at 4.58 Å and in all at 4.83 Å. The spins form alternating (−1 1 1) layers, 2.9 Å apart.", "This is the lowest state found from nine collinear starts. The list's distances and energies, per Mo, are from rougher runs with fewer k-points, on the structure relaxed from parallel spins. With the full k-points, and relaxed only where that promised a gain, this state lies 0.5 meV per Mo below parallel spins. Relaxing this order promised next to no gain, so its structure is the one to which the parallel start relaxed. The list leaves out further states, from −0.2 up.", "The electrons with a U may settle in several states, and this is the lowest that a search found in this cell. The orbitals with a U have less symmetry than the starting structure, and the atoms were free to follow. A run that starts from free atoms' orbitals, with high parallel spins, ends instead in a metal. That lies 60 meV per atom above the lowest state that a search of the orbitals finds, with both on a starting guess that a learned potential had relaxed and DFT hadn't."]}}